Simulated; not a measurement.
{"title": "First ligand exchange, on θ-TaN(0001), with a full layer of NH in the places of the next N: Ta(NtBu)(NMe₂)₃ binds at N–H and loses NMe₂ as HNMe₂", "sort": "first ligand exchange", "process": "Steps of this sort occur in a precursor's half-cycle of atomic layer deposition. These molecules and this surface are one of many combinations that were calculated for comparison, and need not be a working process.", "equation": "N–H* + Ta(NtBu)(NMe₂)₃ → N–Ta(NtBu)(NMe₂)₂* + HNMe₂", "notation": "A star marks what is bound to the surface. NtBu is tert-butylimido and NMe₂ is dimethylamido.", "surface": "θ-TaN(0001), with a full layer of NH in the places of the next N", "molecules": ["Ta(NtBu)(NMe₂)₃, (tert-butylimido)tris(dimethylamido)tantalum", "HNMe₂, dimethylamine"], "series": [{"series": "on several surfaces: Ta(NtBu)(NMe₂)₃ binds at X–H and loses NMe₂ as HNMe₂", "what_changes": "the surface", "here": "θ-TaN(0001), with a full layer of NH in the places of the next N"}, {"series": "on θ-TaN(0001), with a full layer of NH in the places of the next N: Ta(NtBu)L₃ binds at N–H and loses L as HL", "what_changes": "the ligand L", "here": "NMe₂"}, {"series": "on θ-TaN(0001), with a full layer of NH in the places of the next N: a precursor of Ta binds at N–H and loses NMe₂ as HNMe₂", "what_changes": "the rest of the precursor", "here": "Ta(NtBu)(NMe₂)₃"}], "method": {"slab": "The slab was cut from the bulk crystal, with 7 atomic layers, and Ta outermost on both sides. The lowest 3 are held at the bulk's places. The cell has r²SCAN+rVV10's own lattice constants. θ-TaN has the structure of WC, and isn't the usual hexagonal phase, ε. Barrier films are mostly cubic or amorphous. The full, ordered layer is an idealised ending. For this record DFT relaxed all but the 36 held atoms of the slab's 108 (Ta₄₈N₄₈H₁₂), in a periodic cell of 10.15 by 10.15 Å at 120° (0.89 nm²) that is 30 Å high.", "dft": "Plane-wave PAW DFT in our DFT code, with a cutoff of 510 eV (around which the plane waves fade out), a 3×3 mesh of k-points shifted from Γ by 0.5 and 0.5 of a step, Gaussian smearing of 0.2 eV and a dipole correction. Each gas is one molecule in a box, at the same cutoff. Structures were converged on r²SCAN+rVV10's own forces, to 0.03 eV/Å unless a doubt says otherwise, by our optimiser, in which a learned potential only chooses the next point. Each energy is then a single point with a search for lower electronic states, magnetic ones included. The values in rev-vdW-DF2 and RPBE are such single points on r²SCAN+rVV10's structures, and not those methods' own minima or saddles. RPBE has no dispersion term, so can put a state that dispersion binds, as it does a large adsorbed molecule, far too high. The values on a finer k-mesh are single points on the same structures.", "search": "Paths were searched with the potential PET-MAD (PET-MAD-S 1.6, learned from r²SCAN without spin), with D3(BJ) added. From 8 choices of reacting atoms it relaxed 224 poses with the bonds half made, tried to climb from 32 of them to saddles, and drove the bonds from 20 other starts, and found 25 paths, repeats included. The choices were of these sorts: at an NH bonded to three Ta, with that group's own hydrogen; at an NH bonded to three Ta, with the proton of a neighbour, an NH bonded to three Ta; at an NH bonded to three Ta, with that group's own hydrogen, from a start that also touches an NH bonded to three Ta. A second learned potential made 192 further searches for saddles and relaxed 200 poses of the adsorbed gas. 8 of the lowest paths were then tried in DFT. The record gives one that runs downhill from the gas if there is one, and otherwise the lowest, preferring those without side reactions. Each saddle has a negative curvature in DFT, and was followed down on both sides. A lower path, or another reaction altogether, may exist. Any barrier between the gas and the path's start wasn't searched for in DFT.", "zero_point_terms": "They are harmonic, from the vibrations of 16 atoms at and around the reacting bonds, with all the others held. Each is for r²SCAN+rVV10's own states, and needn't suit a method whose value is between others. None is given for a value whose free molecule isn't wholly among those atoms.", "warnings": "The optimiser's points go through the program's interface for dynamics, which can warn of a trajectory's energy whenever the search jumps to an unrelated structure. A real change of electronic state at a given structure shows against its single point, and is then listed as a doubt."}, "known_errors": ["This sort of step missed our check against measurements. Against 4 measured apparent activation energies, of silanes with silica's OH and of water with Al–CH₃, with zero-point terms added, r²SCAN+rVV10 was off by 0.27 eV on average (31% of their mean size), and too low in 2. On the same structures the error was 0.26 eV (30%) in HSE06-D3(BJ), 0.28 eV (33%) in rev-vdW-DF2, 0.48 eV (56%) in RPBE. Of 5 differences over 0.3 eV between those cases, r²SCAN+rVV10 had the right sign in 3, and was off by 0.45 eV (55%) on average. One reference was measured in supercritical CO₂, and one is our slope through two measured rates. No barrier of a metal precursor, or on a nitride, was checked. As a rough test of energies, one molecule's ligand exchanges in r²SCAN+rVV10 released this share of a whole cycle's measured heat, which includes the film's condensation: 72% for Al₂O₃.", "In 97 random steps of this kind, searched with one potential, a second search with twice the tries found a path more than 0.1 eV lower, or one with no barrier, in 16, where barriers averaged 0.9 eV. Three slower ones hadn't ended, and neither search can find a mechanism that wasn't among its routes.", "On our structures, mostly of non-metals, VASP's single points repeated 133 of r²SCAN+rVV10's barriers to 0.008 eV on average (1% of their mean size), and 159 reaction energies to 0.012 eV (1%). A finer k-mesh moved such values by under 0.01 eV on average (under 1%), and by 0.17 eV at most.", "Energies are electronic ones, extrapolated to no smearing, with no zero-point, thermal or entropy terms and no spin–orbit coupling. They hold for this slab and coverage, and the slab's size wasn't varied for this case."], "doubts": ["Some of these results are doubtful; see the notes after them."], "reacting_bonds": {"site_and_mechanism": "at an NH bonded to three Ta, with the proton of a neighbour, an NH bonded to three Ta", "bonds_to_form": ["H108–N134", "Ta109–N85"], "bonds_to_break": ["N107–H108"], "bonds_free_to_break_or_stay": ["Ta109–N134"]}, "outcome": "Two saddles were found on the path.", "values": [{"quantity": "barrier", "definition": "The energy of saddle 1 less that of the adsorbed complex. It's the path's largest rise from a minimum to a later saddle. The path itself starts 0.07 eV above the latter, and no barrier between those two was calculated. In RPBE, another of the path's saddles or minima gives a larger value, which is the one given.", "eV": {"r²SCAN+rVV10": 1.13, "rev-vdW-DF2": 1.18, "RPBE": 2.41, "r²SCAN+rVV10 on a finer k-mesh": 1.13}, "agreement": "The slab's 2 methods with dispersion span 0.05 eV, or 4% of r²SCAN+rVV10's value.", "zero_point_term_to_add_eV": {"r²SCAN+rVV10": -0.07}}, {"quantity": "saddle's energy from the gas"}, {"quantity": "reverse barrier", "definition": "The energy of saddle 1 less that of the path's end. It's the largest such rise on the way back from the path's end. In RPBE, another of the path's saddles or minima gives a larger value, which is the one given.", "eV": {"r²SCAN+rVV10": 0.19, "rev-vdW-DF2": 0.19, "RPBE": 0.15, "r²SCAN+rVV10 on a finer k-mesh": 0.19}, "agreement": "The slab's 2 methods with dispersion span 0.00 eV, or 0% of r²SCAN+rVV10's value.", "zero_point_term_to_add_eV": {"r²SCAN+rVV10": -0.03}}, {"quantity": "largest rise", "definition": "Each method's own largest rise from one state to a later one, between the reactants and the products, among the states that it calculated. In r²SCAN+rVV10 it's from the adsorbed complex to saddle 1.", "eV": {"r²SCAN+rVV10": 1.13, "rev-vdW-DF2": 1.18, "RPBE": 3.22, "r²SCAN+rVV10 on a finer k-mesh": 1.13}, "agreement": "The slab's 2 methods with dispersion span 0.05 eV, or 4% of r²SCAN+rVV10's value.", "zero_point_term_to_add_eV": {"r²SCAN+rVV10": -0.07}}, {"quantity": "adsorption energy", "definition": "The energy of the adsorbed complex less that of the reactants apart. It's negative where the gas binds, before it reacts. Only places near the reacting sites were searched.", "eV": {"r²SCAN+rVV10": -1.22, "rev-vdW-DF2": -0.91, "RPBE": 0.8, "r²SCAN+rVV10 on a finer k-mesh": -1.22}, "agreement": "The slab's 2 methods with dispersion agree on the sign, and span 0.31 eV, or 25% of r²SCAN+rVV10's value. RPBE, without dispersion, has the opposite sign to r²SCAN+rVV10."}, {"quantity": "reaction energy"}, {"quantity": "reaction energy to the lowest product found"}, {"quantity": "reaction energy before anything leaves"}, {"quantity": "desorption energy of what leaves", "definition": "The energy of the products apart less that of the path's end. It includes the surface's relaxation afterwards, and no barrier to it was searched for.", "eV": {"r²SCAN+rVV10": 0.07, "rev-vdW-DF2": 0.01, "RPBE": -0.99, "r²SCAN+rVV10 on a finer k-mesh": 0.07}, "agreement": "The slab's 2 methods with dispersion agree on the sign, and span 0.06 eV. RPBE, without dispersion, has the opposite sign to r²SCAN+rVV10."}], "notes": ["No rate is given, since the barrier or the vibrations that were calculated don't support one.", "In rev-vdW-DF2 the atoms' moments differ much from r²SCAN+rVV10's in the surface before the step, saddle 1, saddle 2, the path's end, the adsorbed complex and the surface after the step.", "In RPBE the atoms' moments differ much from r²SCAN+rVV10's in the surface before the step, saddle 1, saddle 2, the path's end, the adsorbed complex and the surface after the step.", "r²SCAN+rVV10 on a finer k-mesh's values are less sure, since the program warned of the surface before the step, saddle 1, saddle 2, the path's end and the adsorbed complex (unconfirmed state).", "In r²SCAN+rVV10 on a finer k-mesh the atoms' moments differ much from r²SCAN+rVV10's in saddle 1, saddle 2, the path's end and the surface after the step."], "states": {"about": "All of these are r²SCAN+rVV10's, unless a key names another method. An atom's number is its place in the cell, and a bonded neighbour is any atom within about 1.3 times the sum of the covalent radii, which at a saddle can be a mere contact. Energies count from the surface before the step, with any arriving gas far away. An imaginary wavenumber is from DFT's curvature along a direction that the optimiser's model gave, so its size is a lower limit. Stiff vibrations are the harmonic ones above 1300 cm⁻¹, of the atoms around the reacting bonds alone. Atoms' moments are Hirshfeld's. Where a molecule has no bound empty level, its LUMO is a state of its box. The dipole is the whole cell's, and is positive where its positive end is on top.", "in_order": [{"state": "the surface before the step", "is": "a minimum", "lengths_Å": {"N107–H108": 1.01}, "stiff_vibrations_per_cm": [3526, 3528], "bonded_neighbours_Å": {"N85": "H86 1.01, Ta74 2.09, Ta77 2.09, Ta73 2.09", "N107": "H108 1.01, Ta73 2.09, Ta84 2.09, Ta76 2.09", "H108": "N107 1.01"}, "bader_charges_e": {"N85": -1.43, "N107": -1.43, "H108": 0.35}, "moments_muB": {"cell": 0.34, "N85": 0.02, "N107": 0.02, "H108": 0.0}, "work_function_eV": 2.92, "cell's_moment_by_method_muB": {"r²SCAN+rVV10": 0.3, "rev-vdW-DF2": 0.0, "RPBE": 0.0}, "dipole_e_Å": 1.13}, {"state": "the arriving gas", "is": "a molecule of TaC₁₀H₂₇N₄", "lengths_Å": {"Ta109–N134": 1.98}, "bonded_neighbours_Å": {"Ta109": "N114 1.78, N134 1.98, N143 2.00, N125 2.00", "N134": "C135 1.45, C133 1.45, Ta109 1.98"}, "bader_charges_e": {"Ta109": 2.5, "N134": -1.24}, "homo_lumo_gap_eV": {"r²SCAN+rVV10": 4.19}}, {"state": "the adsorbed complex", "is": "a minimum off the path, the lowest that was found with the gas whole, which may lie at another site", "energy_eV": -1.22, "lengths_Å": {"Ta109–N134": 2.0, "H121–H90": 1.98, "H132–H94": 2.0}, "stiff_vibrations_per_cm": [3501, 3522], "bonded_neighbours_Å": {"H90": "N89 1.01", "H94": "N93 1.01", "Ta109": "N114 1.78, N143 1.99, N134 2.00, N125 2.00", "H121": "C113 1.09", "H132": "C126 1.10", "N134": "C135 1.45, C133 1.45, Ta109 2.00"}, "bader_charges_e": {"H90": 0.36, "H94": 0.37, "Ta109": 2.51, "H121": 0.0, "H132": 0.0, "N134": -1.25, "sum over the atoms from the gas": 0.0}, "moments_muB": {"cell": 0.65, "H90": 0.01, "H94": 0.01, "Ta109": 0.0, "H121": 0.0, "H132": 0.0, "N134": 0.0}, "work_function_eV": 2.78, "dipole_e_Å": 1.21}, {"state": "the path's start", "is": "a minimum", "energy_eV": -1.15, "lengths_Å": {"H108–N134": 2.69, "Ta109–N85": 4.63, "N107–H108": 1.01, "Ta109–N134": 2.0}}, {"state": "saddle 1", "is": "a saddle", "lengths_Å": {"H108–N134": 1.72, "Ta109–N85": 2.71, "N107–H108": 1.04, "Ta109–N134": 2.11}, "angles_deg": {"N107–H108–N134": 177, "Ta109–N134–H108": 108, "N134–Ta109–N85": 89}, "imaginary_wavenumber_per_cm": 46, "stiff_vibrations_per_cm": [2958, 3142], "bonded_neighbours_Å": {"N85": "H86 1.04, Ta77 2.15, Ta73 2.16, Ta74 2.28, Ta109 2.71", "N107": "H108 1.04, Ta84 2.04, Ta76 2.06, Ta73 2.08", "H108": "N107 1.04", "Ta109": "N114 1.77, N143 2.00, N134 2.11, N125 2.12, N85 2.71", "N134": "C133 1.45, C135 1.45, Ta109 2.11"}, "bader_charges_e": {"N85": -1.52, "N107": -1.49, "H108": 0.46, "Ta109": 2.53, "N134": -1.21}, "moments_muB": {"cell": 0.62, "N85": 0.0, "N107": 0.02, "H108": 0.0, "Ta109": 0.0, "N134": 0.01}, "work_function_eV": 3.18, "dipole_e_Å": 1.02, "other_bonds_since_the_reactants": "Ta74–H86 formed"}, {"state": "intermediate 1", "is": "a minimum", "energy_eV": -0.17, "lengths_Å": {"H108–N134": 1.6, "Ta109–N85": 2.31, "N107–H108": 1.07, "Ta109–N134": 2.16}, "other_bonds_since_the_reactants": "Ta74–H86 formed"}, {"state": "saddle 2", "is": "a saddle", "energy_eV": -0.15, "lengths_Å": {"H108–N134": 1.36, "Ta109–N85": 2.27, "N107–H108": 1.17, "Ta109–N134": 2.24}, "angles_deg": {"N107–H108–N134": 177, "Ta109–N134–H108": 105, "N134–Ta109–N85": 90}, "imaginary_wavenumber_per_cm": 263, "stiff_vibrations_per_cm": [1316, 1363, 2976], "bonded_neighbours_Å": {"N85": "H86 1.05, Ta77 2.22, Ta73 2.23, Ta109 2.27, Ta74 2.37", "N107": "H108 1.17, Ta84 2.03, Ta76 2.04, Ta73 2.06", "H108": "N107 1.17", "Ta109": "N114 1.78, N143 2.02, N125 2.12, N134 2.24, N85 2.27", "N134": "C133 1.46, C135 1.46, Ta109 2.24"}, "bader_charges_e": {"N85": -1.49, "N107": -1.49, "H108": 0.49, "Ta109": 2.56, "N134": -1.17}, "moments_muB": {"cell": -0.07, "N85": 0.0, "N107": 0.0, "H108": 0.0, "Ta109": 0.0, "N134": -0.01}, "work_function_eV": 3.34, "dipole_e_Å": 0.94, "other_bonds_since_the_reactants": "Ta74–H86 formed"}, {"state": "the path's end", "is": "a minimum", "energy_eV": -0.28, "lengths_Å": {"H108–N134": 1.07, "Ta109–N85": 2.2, "N107–H108": 1.55, "Ta109–N134": 2.39}, "stiff_vibrations_per_cm": [1335, 1497, 2496, 2960], "bonded_neighbours_Å": {"N85": "H86 1.05, Ta109 2.20, Ta73 2.25, Ta77 2.27, Ta74 2.39", "N107": "Ta84 1.98, Ta76 2.00, Ta73 2.05", "H108": "N134 1.07", "Ta109": "N114 1.79, N143 2.02, N125 2.07, N85 2.20, N134 2.39", "N134": "H108 1.07, C135 1.46, C133 1.47, Ta109 2.39"}, "bader_charges_e": {"N85": -1.5, "N107": -1.44, "H108": 0.48, "Ta109": 2.56, "N134": -1.15}, "moments_muB": {"cell": -0.35, "N85": 0.0, "N107": 0.02, "H108": 0.0, "Ta109": 0.0, "N134": 0.0}, "work_function_eV": 2.97, "dipole_e_Å": 1.11, "other_bonds_since_the_reactants": "Ta74–H86 formed"}, {"state": "the surface after the step", "is": "a minimum", "lengths_Å": {"Ta109–N85": 2.41}, "stiff_vibrations_per_cm": [3415], "bonded_neighbours_Å": {"N85": "H86 1.02, Ta74 2.13, Ta77 2.14, Ta73 2.22, Ta109 2.41", "N107": "Ta76 1.99, Ta84 2.00, Ta73 2.04", "Ta109": "N114 1.80, N125 2.01, N143 2.03, N93 2.26, N85 2.41, N91 2.64"}, "bader_charges_e": {"N85": -1.54, "N107": -1.38, "Ta109": 2.54}, "moments_muB": {"cell": 0.27, "N85": 0.0, "N107": 0.02, "Ta109": 0.0}, "work_function_eV": 3.42, "dipole_e_Å": 0.9, "other_bonds_since_the_reactants": "N91–Ta109 and N93–Ta109 formed"}, {"state": "the leaving gas", "is": "a molecule of C₂H₇N", "lengths_Å": {"H108–N134": 1.01}, "stiff_vibrations_per_cm": [1477, 3514], "bonded_neighbours_Å": {"H108": "N134 1.01", "N134": "H108 1.01, C133 1.45, C135 1.45"}, "bader_charges_e": {"H108": 0.34, "N134": -1.03}, "homo_lumo_gap_eV": {"r²SCAN+rVV10": 5.14}}]}, "structures": {"about": "Positions in Å of the reacting groups and the atoms that hold them, with the vacuum along +z. The slab is periodic in its plane, so two bonded atoms may be printed a cell apart. The minima and saddles are r²SCAN+rVV10's.", "the path's start": "Ta73 -2.53 4.39 14.63; Ta74 -2.53 7.33 14.65; Ta76 -0.01 2.93 14.64; Ta77 0.00 5.86 14.64; Ta84 -2.53 1.48 14.65; N85 -1.70 5.85 15.87; H86 -1.66 5.81 16.88; N107 -1.69 2.94 15.87; H108 -1.67 3.04 16.87; Ta109 -0.46 5.19 20.28; C110 3.40 5.17 21.44; C111 2.74 5.33 20.06; C112 3.09 6.71 19.48; C113 3.24 4.23 19.12; N114 1.31 5.21 20.19; H115 3.04 5.95 22.12; H116 4.49 5.26 21.35; H117 3.16 4.20 21.86; H118 4.17 6.79 19.29; H119 2.80 7.50 20.17; H120 2.56 6.86 18.54; H121 2.75 4.31 18.15; H122 4.32 4.31 18.96; H123 3.02 3.24 19.54; C124 -2.58 7.00 19.07; N125 -1.19 6.87 19.47; C126 -0.48 8.13 19.33; H127 -2.66 7.35 18.03; H128 -3.10 6.03 19.10; H129 -3.13 7.70 19.71; H130 0.53 8.03 19.71; H131 -0.99 8.93 19.89; H132 -0.42 8.45 18.28; C133 -2.52 3.14 19.65; N134 -1.12 3.48 19.47; C135 -0.35 2.32 19.09; H136 -3.10 3.99 20.05; H137 -2.65 2.31 20.36; H138 -2.99 2.85 18.70; H139 0.68 2.60 18.88; H140 -0.34 1.57 19.90; H141 -0.76 1.83 18.20; C142 -2.31 5.54 22.57; N143 -0.95 5.20 22.22; C144 -0.13 4.96 23.38; H145 -2.91 5.76 21.68; H146 -2.81 4.72 23.10; H147 -2.35 6.43 23.21; H148 0.89 4.72 23.08; H149 -0.10 5.85 24.04; H150 -0.52 4.13 23.98", "saddle 1": "Ta73 -2.54 4.42 14.67; Ta74 -2.54 7.32 14.62; Ta76 -0.02 2.94 14.63; Ta77 -0.01 5.86 14.67; Ta84 -2.53 1.49 14.64; N85 -1.65 5.81 16.06; H86 -1.95 6.62 16.63; N107 -1.69 2.92 15.84; H108 -1.62 3.10 16.86; Ta109 -1.27 5.56 18.73; C110 1.83 5.71 21.19; C111 1.81 5.73 19.66; C112 2.47 7.03 19.18; C113 2.61 4.53 19.14; N114 0.44 5.66 19.19; H115 1.32 6.59 21.59; H116 2.87 5.72 21.55; H117 1.35 4.81 21.57; H118 3.53 7.05 19.48; H119 1.99 7.90 19.62; H120 2.43 7.12 18.09; H121 2.54 4.46 18.05; H122 3.66 4.64 19.41; H123 2.24 3.60 19.57; C124 -3.05 8.11 18.97; N125 -1.76 7.62 18.55; C126 -0.77 8.62 18.92; H127 -3.31 9.06 18.46; H128 -3.85 7.40 18.74; H129 -3.09 8.30 20.05; H130 0.20 8.40 18.47; H131 -0.63 8.68 20.01; H132 -1.07 9.62 18.57; C133 -2.78 2.79 18.84; N134 -1.54 3.48 18.54; C135 -0.45 2.59 18.90; H136 -3.65 3.34 18.48; H137 -2.90 2.62 19.92; H138 -2.80 1.81 18.34; H139 0.50 2.97 18.53; H140 -0.36 2.45 19.99; H141 -0.61 1.59 18.46; C142 -3.65 5.37 20.42; N143 -2.22 5.52 20.49; C144 -1.78 5.71 21.85; H145 -4.00 5.28 19.38; H146 -4.00 4.47 20.95; H147 -4.18 6.24 20.85; H148 -0.70 5.83 21.89; H149 -2.23 6.60 22.31; H150 -2.05 4.85 22.48", "saddle 2": "Ta73 -2.53 4.41 14.68; Ta74 -2.55 7.33 14.62; Ta76 -0.03 2.94 14.65; Ta77 -0.01 5.86 14.67; Ta84 -2.53 1.50 14.65; N85 -1.64 5.80 16.18; H86 -2.07 6.70 16.51; N107 -1.69 2.92 15.83; H108 -1.58 3.14 16.97; Ta109 -1.31 5.65 18.42; C110 1.55 5.64 21.14; C111 1.68 5.68 19.62; C112 2.42 6.97 19.23; C113 2.53 4.48 19.17; N114 0.36 5.64 19.02; H115 0.97 6.49 21.50; H116 2.54 5.67 21.61; H117 1.05 4.72 21.46; H118 3.45 6.94 19.60; H119 1.94 7.85 19.67; H120 2.45 7.10 18.15; H121 2.58 4.43 18.08; H122 3.55 4.58 19.55; H123 2.12 3.55 19.54; C124 -2.88 8.29 19.01; N125 -1.63 7.74 18.54; C126 -0.58 8.68 18.88; H127 -3.05 9.30 18.61; H128 -3.74 7.68 18.71; H129 -2.91 8.37 20.11; H130 0.36 8.42 18.39; H131 -0.40 8.73 19.97; H132 -0.84 9.71 18.56; C133 -2.73 2.77 18.77; N134 -1.51 3.42 18.31; C135 -0.39 2.63 18.80; H136 -3.62 3.23 18.33; H137 -2.82 2.81 19.86; H138 -2.74 1.71 18.47; H139 0.53 2.95 18.32; H140 -0.27 2.73 19.89; H141 -0.54 1.56 18.58; C142 -3.97 5.41 19.82; N143 -2.55 5.47 20.02; C144 -2.21 5.43 21.42; H145 -4.24 5.47 18.75; H146 -4.41 4.48 20.21; H147 -4.49 6.25 20.31; H148 -1.14 5.49 21.56; H149 -2.68 6.27 21.97; H150 -2.58 4.51 21.89", "the path's end": "Ta73 -2.52 4.38 14.68; Ta74 -2.54 7.34 14.62; Ta76 -0.03 2.95 14.67; Ta77 -0.02 5.87 14.68; Ta84 -2.53 1.49 14.66; N85 -1.68 5.79 16.23; H86 -2.50 6.40 16.48; N107 -1.67 2.88 15.79; H108 -1.39 3.24 17.27; Ta109 -1.22 5.84 18.38; C110 1.64 5.77 21.10; C111 1.78 5.79 19.57; C112 2.54 7.07 19.17; C113 2.62 4.57 19.15; N114 0.47 5.76 18.97; H115 1.07 6.64 21.44; H116 2.62 5.80 21.58; H117 1.13 4.86 21.43; H118 3.57 7.01 19.53; H119 2.08 7.95 19.62; H120 2.56 7.19 18.09; H121 2.64 4.47 18.06; H122 3.64 4.69 19.50; H123 2.22 3.65 19.58; C124 -2.75 8.45 18.99; N125 -1.47 7.89 18.58; C126 -0.43 8.85 18.88; H127 -2.90 9.44 18.54; H128 -3.59 7.82 18.69; H129 -2.80 8.57 20.09; H130 0.51 8.56 18.42; H131 -0.27 8.95 19.97; H132 -0.70 9.85 18.50; C133 -2.63 2.84 18.79; N134 -1.39 3.46 18.32; C135 -0.27 2.74 18.92; H136 -3.49 3.27 18.28; H137 -2.75 2.98 19.86; H138 -2.62 1.76 18.57; H139 0.65 3.01 18.41; H140 -0.17 2.99 19.98; H141 -0.42 1.65 18.83; C142 -3.90 5.52 19.71; N143 -2.48 5.58 19.93; C144 -2.17 5.56 21.34; H145 -4.16 5.57 18.64; H146 -4.35 4.59 20.11; H147 -4.43 6.36 20.20; H148 -1.09 5.62 21.49; H149 -2.63 6.41 21.87; H150 -2.54 4.64 21.82"}, "notes_on_the_results": {"doubts": ["The program warned of the electronic state or energy of the lowest product (unconfirmed state).", "The program warned of the lowest product in r²SCAN+rVV10 on a finer k-mesh (unconfirmed state).", "What leaves is still bonded at the path's end (Ta109–N134), yet its leaving costs little or nothing. The surface's rearrangement afterwards probably hides that cost, so the desorption energy and the largest rise may be far too low.", "In saddle 1 the molecule comes within 2.6 Å of its periodic image, so the values are those of a crowded layer.", "The program warned of the electronic state or energy of the path's start (unconfirmed state).", "The program warned of the electronic state or energy of saddle 1 (unconfirmed state).", "The single point of intermediate 1 has a force of 0.12 eV/Å, where the run that made its structure had 0.03.", "The program warned of the electronic state or energy of intermediate 1 (changed order, unconfirmed state).", "The single point of saddle 2 has a force of 0.12 eV/Å, where the run that made its structure had 0.02.", "The program warned of the electronic state or energy of saddle 2 (changed order, unconfirmed state).", "The single point of the path's end has a force of 0.15 eV/Å, where the run that made its structure had 0.02.", "The program warned of the electronic state or energy of the path's end (changed order, unconfirmed state).", "The program warned of the electronic state or energy of the adsorbed complex (unconfirmed state).", "The program warned of the electronic state or energy of the surface after the step (changed order, unconfirmed state)."]}, "run_times": ["search for the step's paths with the learned potential PET-MAD and D3(BJ) (150 atoms): 6,332 s on 16 vCPUs (AMD EPYC).", "first guesses at the step's saddles with the learned potential PET-MAD and D3(BJ) (150 atoms): 532 s on 16 vCPUs (Intel Xeon).", "searches for saddles and their ends with a learned potential, and not DFT, 3 runs (150 atoms): 22 to 249 s each on one shared H100.", "turning groups about their bonds, with no energies: 4 s on 4 vCPUs (AMD EPYC).", "relaxations with a learned potential, and not DFT, 2 runs (140 to 150 atoms): 31 to 62 s each on one shared H100.", "checks of the proposed structures with the learned potential PET-MAD and D3(BJ), 2 runs (150 atoms): 135 to 1,706 s each on 8 vCPUs (AMD EPYC).", "r²SCAN+rVV10 relaxation in our DFT code, with the learned potential PET-MAD choosing the steps (108 atoms): 244 s on 16 vCPUs (Intel Xeon).", "r²SCAN+rVV10 single point in our DFT code, with a search for lower electronic states (108 atoms): 17,747 s on 16 vCPUs (Intel Xeon).", "r²SCAN+rVV10 relaxation of a molecule in our DFT code, with the learned potential PET-MAD choosing the steps (42 atoms): 237 s on 16 vCPUs (AMD EPYC).", "r²SCAN+rVV10 single point of a molecule in our DFT code, with a search for lower electronic states, 2 runs (42 atoms): 59 to 92 s each on 16 vCPUs (AMD EPYC, AMD EPYC 9755).", "r²SCAN+rVV10 search for saddles and their ends in our DFT code, with the learned potential PET-MAD choosing the steps (150 atoms): 34,802 s on 32 vCPUs (AMD EPYC).", "r²SCAN+rVV10 single point in our DFT code, with a search for lower electronic states, 15 runs (140 to 150 atoms): 3,104 to 10,337 s each on 32 vCPUs (AMD EPYC, AMD EPYC 9755, Intel Xeon, Intel Xeon 6975P-C).", "r²SCAN+rVV10 relaxation in our DFT code, with the learned potential PET-MAD choosing the steps, 9 runs (140 to 150 atoms): 2,404 to 14,286 s each on 32 vCPUs (AMD EPYC, Intel Xeon).", "search for the lowest product with the learned potential PET-MAD and D3(BJ) (150 atoms): 653 s on 16 vCPUs (Intel Xeon).", "r²SCAN+rVV10 relaxation of a molecule in our DFT code, with the learned potential PET-MAD choosing the steps, 2 runs (10 atoms): 29 to 42 s each on 8 vCPUs (AMD EPYC, Intel Xeon).", "r²SCAN+rVV10 single point of a molecule in our DFT code, with a search for lower electronic states, 3 runs (10 atoms): 27 to 42 s each on 8 vCPUs (AMD EPYC, Intel Xeon).", "rev-vdW-DF2 single point in our DFT code, with a search for lower electronic states, 2 runs (108 to 140 atoms): 590 to 679 s each on 32 vCPUs (AMD EPYC 9755).", "RPBE single point in our DFT code, with a search for lower electronic states, 2 runs (108 to 140 atoms): 393 to 658 s each on 32 vCPUs (AMD EPYC, AMD EPYC 9755).", "a run of our DFT code that needed more memory, 2 runs (140 atoms): 3,794 to 4,509 s each on 60 vCPUs (AMD EPYC).", "rev-vdW-DF2 single point of a molecule in our DFT code, with a search for lower electronic states (42 atoms): 29 s on 16 vCPUs (AMD EPYC).", "RPBE single point of a molecule in our DFT code, with a search for lower electronic states (42 atoms): 30 s on 16 vCPUs (AMD EPYC 9755).", "rev-vdW-DF2 single point of a molecule in our DFT code, with a search for lower electronic states (10 atoms): 20 s on 8 vCPUs (AMD EPYC).", "RPBE single point of a molecule in our DFT code, with a search for lower electronic states (10 atoms): 15 s on 8 vCPUs (AMD EPYC).", "r²SCAN+rVV10 single point in our DFT code, with a search for lower electronic states (108 atoms): 3,834 s on 60 vCPUs (AMD EPYC).", "rev-vdW-DF2 single points on 5 structures in our DFT code, with a search for lower electronic states (150 atoms): 2,847 s on 32 vCPUs (AMD EPYC 9755).", "RPBE single points on 5 structures in our DFT code, with a search for lower electronic states (150 atoms): 2,173 s on 32 vCPUs (AMD EPYC).", "r²SCAN+rVV10 single points on 5 structures in our DFT code, with a search for lower electronic states (150 atoms): 34,619 s on 32 vCPUs (AMD EPYC).", "r²SCAN+rVV10 force constants by finite differences in our DFT code, 5 runs (140 to 150 atoms): 6,374 to 12,901 s each on 32 vCPUs (AMD EPYC, AMD EPYC 9755, Intel Xeon 6975P-C).", "r²SCAN+rVV10 force constants by finite differences in our DFT code, 2 runs (42 to 108 atoms): 585 to 3,919 s each on 16 vCPUs (AMD EPYC 9755, Intel Xeon 6975P-C).", "r²SCAN+rVV10 force constants by finite differences in our DFT code (10 atoms): 67 s on 8 vCPUs (AMD EPYC)."]}